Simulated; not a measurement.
{"formula": "CuIn2Se3S", "space_group": "P1", "property": "plasma frequency and Fermi velocity", "method": {"name": "r²SCAN+rVV10", "program": "The DFT code and BoltzTraP2 26.3.1", "known_error": "In our tests on 28 metals, its plasma frequencies missed the measured ones by 13% in the median and were mostly too high, most of all in the magnets Fe and FeSn, at 1.7 and 2.6 times the measured."}, "notes": ["BoltzTraP2 interpolated the bands from 662 irreducible k-points. The sums over the Fermi surface are at 300 K, without spin–orbit coupling. The plasma frequency is Drude's, unscreened. All electrons are taken to have one mean free path λ, which isn't calculated. Correlations that make electrons heavier are left out."], "values": {"plasma_frequency_eV": 2.45, "rms_fermi_velocity_1e5_m_per_s": 2.84, "resistivity_times_mean_free_path_1e-16_ohm_m2": 24.5, "lowest_plasma_frequency_eV": 2.28, "highest_plasma_frequency_eV": 2.59, "resistivity_times_mean_free_path_along_best_axis_1e-16_ohm_m2": 21.9, "resistivity_times_mean_free_path_along_worst_axis_1e-16_ohm_m2": 27.4}, "structure": {"cell": {"a": 5.543, "b": 5.551, "c": 6.858, "alpha": 66.82, "beta": 66.46, "gamma": 89.8}, "sites": [["Cu", "1a", 0, 0, 0], ["In", "1a", 0.5098, 0.4853, 0.0044], ["In", "1a", 0.7593, 0.2386, 0.5127], ["Se", "1a", 0.1411, 0.06, 0.2678], ["Se", "1a", 0.3426, 0.8582, 0.7431], ["Se", "1a", 0.6158, 0.6538, 0.2698], ["S", "1a", 0.9146, 0.3668, 0.7573]], "relaxed_in": "r²SCAN+rVV10", "starting_structure": "a calculated one from the Open Quantum Materials Database"}, "ground_state": {"method": "r²SCAN+rVV10", "program": "dft", "energy_above_hull_meV_per_atom": 70, "magnetic_order": "none"}, "notes_on_the_results": {"notes": ["The plasma frequency is 2.59 eV at 12° from c, 2.47 at 25° from [1−10] and 2.28 at 19° from the normal to the ac plane, with a root mean square of 2.45. On their own k-mesh, these sums have 0.71 states per eV and atom at the Fermi level.", "The resistivity times λ is 21.9 × 10⁻¹⁶ Ω m² at 11° from c, 24.8 at 14° from the normal to the bc plane and 27.4 at 11° from the normal to the ac plane, with a harmonic mean of 24.5."]}, "run_times": {"this_property": ["r²SCAN+rVV10 single point with band energies, 3 runs (7 atoms, 294 k-points): from 18 s (bands at 246 k-points) to 32 s (bands at 662 k-points) on 16 vCPUs (AMD EPYC), summing to 81 s.", "BoltzTraP2, band interpolation and Boltzmann transport, 2 runs (7 atoms, 3 bands): 2 s (246 irreducible k-points) and 3 s (662 irreducible k-points) on 4 vCPUs (AMD EPYC).", "Together these used 22 vCPU-minutes."]}}